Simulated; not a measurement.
{"material": "amorphous Ge₃₆Se₆₄", "nominal_atomic_percent": {"Ge": 36.0, "Se": 64.0}, "how_its_cells_were_made": "A learned potential (a NEP) cooled 6 melts of about 100 atoms (starting temperature 1200 K) at 0.7 K/ps, under 0.3 GPa, and another, PET-MAD, annealed them. VASP, in r²SCAN+rVV10 without spin, then relaxed each glass's atoms and volume at 0 K. The melts were cooled under a load, which was chosen to bring six trial glasses near their measured densities. So fast a quench leaves more disorder than a real glass has, and the composition may really crystallise or unmix.", "cell": "Number 6 of 6. One cell's values scatter about the glass's.", "atoms_in_the_cell": {"Ge": 36, "Se": 64}, "structure": {"method": "A learned potential's quench, last relaxed in r²SCAN+rVV10 by our DFT code.", "cubic_cell_side_angstrom": 14.551, "positions_angstrom": {"Ge": [[9.78, 3.63, 14.16], [4.94, 6.96, 2.95], [1.73, 3.69, 6.0], [9.65, 6.12, 5.83], [7.45, 4.4, 8.25], [2.31, 6.94, 12.02], [9.99, 12.04, 10.97], [3.6, 5.12, 0.85], [4.84, 10.51, 2.15], [8.23, 9.19, 11.72], [12.91, 12.28, 3.61], [7.77, 14.36, 12.73], [4.6, 12.54, 5.15], [1.12, 3.66, 13.71], [4.69, 11.78, 8.45], [8.29, 10.52, 13.88], [13.18, 2.21, 8.8], [1.84, 0.75, 10.01], [4.65, 9.25, 10.22], [14.27, 6.93, 13.48], [9.57, 11.66, 4.61], [11.79, 9.52, 1.56], [10.63, 6.87, 13.1], [10.13, 6.39, 2.19], [12.38, 4.98, 6.65], [4.71, 4.83, 5.88], [14.22, 0.94, 5.23], [6.93, 12.41, 6.08], [0.59, 14.48, 13.56], [5.26, 12.53, 14.37], [13.79, 0.61, 1.75], [8.82, 14.44, 0.61], [3.47, 3.5, 9.83], [13.24, 13.58, 10.52], [5.76, 0.01, 2.27], [7.33, 3.14, 11.25]], "Se": [[3.33, 3.85, 4.24], [14.42, 5.03, 5.37], [7.66, 4.32, 13.29], [8.96, 3.06, 9.49], [6.43, 3.27, 6.42], [0.58, 13.54, 9.06], [7.51, 1.53, 2.0], [6.52, 13.28, 8.25], [8.52, 10.58, 9.82], [0.69, 2.84, 9.85], [13.76, 1.83, 14.16], [12.11, 1.14, 10.6], [2.74, 6.99, 2.07], [1.46, 8.58, 13.48], [9.84, 10.89, 2.45], [8.55, 6.96, 3.92], [12.2, 7.3, 2.67], [12.41, 4.47, 8.93], [5.86, 4.72, 10.06], [0.03, 5.37, 0.64], [3.67, 11.43, 10.53], [5.2, 7.07, 5.33], [3.02, 4.93, 7.67], [8.12, 6.56, 7.65], [3.88, 5.42, 13.01], [9.09, 14.2, 10.73], [10.03, 4.02, 1.93], [0.31, 13.32, 4.56], [6.09, 1.2, 11.6], [0.28, 5.88, 11.4], [3.51, 10.71, 4.05], [13.87, 10.4, 2.63], [2.61, 3.02, 1.08], [6.33, 8.71, 2.12], [3.02, 12.51, 6.92], [11.86, 13.8, 2.08], [2.51, 0.48, 12.28], [13.97, 2.36, 3.34], [4.33, 0.15, 4.15], [9.05, 7.36, 0.27], [12.46, 8.39, 13.2], [2.95, 7.65, 9.87], [3.89, 1.22, 8.93], [11.69, 11.92, 5.62], [10.4, 1.38, 13.99], [8.04, 10.33, 5.92], [12.42, 1.1, 6.81], [8.36, 13.78, 4.84], [6.6, 12.12, 12.48], [5.76, 5.0, 1.91], [11.65, 7.22, 6.49], [10.35, 11.67, 13.28], [1.16, 13.85, 1.22], [4.56, 0.18, 0.19], [11.93, 11.87, 9.58], [6.0, 8.26, 11.82], [11.49, 4.68, 12.89], [13.76, 12.79, 12.69], [1.62, 1.4, 6.48], [10.49, 3.9, 5.65], [3.66, 10.83, 0.11], [5.46, 9.55, 8.02], [9.51, 7.27, 11.09], [6.62, 12.23, 1.89]]}}, "density": {"method": "The volume that VASP's r²SCAN+rVV10 gave after the learned potential's quench.", "known_error": "It was about 4% under the measured density in 32 chalcogenide glasses and films.", "g_per_cm3": 4.13}, "thermal_conductivity": {"method": "Calculated by the harmonic theory of Allen and Feldman, in r²SCAN+rVV10 without spin, by our plane-wave PAW DFT code. That relaxed the cell's atoms again at its volume, to 0.003 eV/Å, and found its force constants by perturbation theory, at 300 eV and Γ. They were interpolated to 4×4×4 wavevectors, with the long-ranged forces of the Born charges. A mode's diffusivity sums its couplings to the others by the heat flux, and we gave that sum's delta function a Gaussian's standard deviation of 0.42 meV, which is four spacings of the lower half of the modes. The modes have Bose–Einstein statistics, and the structure is frozen at every temperature. Anharmonicity, the long free paths of sound waves, any electrons' heat and a film's interfaces are left out.", "known_error": "It usually reads low, and it failed its check on changes. For about 35 chalcogenide glasses and films at room temperature, it gave a median of about 0.75 of the measured value, and 0.6 to 1.15 for eight in ten. Most bulk selenides read about 0.7, as did Ge₂Sb₂Te₅, the best-measured film, while one laboratory's films and two Te-rich glasses mostly read high. It followed the changes among bulk Ge–Ga–Se glasses, but among like tellurides it did worse than assuming none. Other temperatures are unchecked, and many such glasses soften or crystallise below 600 K.", "at_300_k_w_per_m_k": 0.156, "along_x_y_and_z_at_300_k_w_per_m_k": [0.16, 0.13, 0.178], "by_temperature_w_per_m_k": {"100 K": 0.134, "150 K": 0.146, "200 K": 0.151, "250 K": 0.154, "300 K": 0.156, "400 K": 0.158, "500 K": 0.159, "600 K": 0.159}}, "dielectric_response": {"method": "Perturbation theory in r²SCAN+rVV10 by our DFT code, on one shifted k-point, with the ions' part from the harmonic modes at Γ. One soft mode can dominate that part in a cell.", "known_error": "These weren't checked against measurements, and defect levels in a quenched cell's gap can inflate them. In 99 chalcogenide cells the electronic constant was a median 6% above that of a method in VASP, and the static one 9%.", "electronic_dielectric_constant": 6.4, "static_dielectric_constant": 9.13, "mean_born_charges_e": {"Ge": 2.29, "Se": -1.29}}, "run_times": ["r²SCAN+rVV10 relaxation, perturbation theory with a field and Allen–Feldman sums in our DFT code (100 atoms): 1,182 s on 16 vCPUs (AMD EPYC)."]}